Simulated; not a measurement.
{"formula": "FeBO3", "space_group": "R-3c", "property": "the optical frequencies, with the atoms that move in each", "method": {"name": "lattice dynamics at Γ, starting from the crystal as relaxed in vdW-DF3-opt2", "program": "VASP 6.6.1", "run_in": "vdW-DF3-opt2", "as_run": ["VASP calculated the vibrations at Γ from displacements in vdW-DF3-opt2, for the relaxed crystal, in its magnetic order and averaged over that order's domains."], "in_general": "The harmonic frequencies at the zone centre of the primitive cell are calculated in the ground state's own method and magnetic order, for a metal or an insulator. They leave out the longitudinal shift, anharmonicity and the rest of the zone, so they can't show that a crystal is stable. Against 15 or more crystals' measurements, r²SCAN's and HSE06's highest frequency was typically 2 or 3% off, more if soft. Our DFT code gives the force constants, or VASP the forces on displaced atoms, from which our own scripts take them. The scripts impose the crystal's symmetry and the acoustic sum rule, and find the modes."}, "notes": ["VASP calculated the vibrations at Γ from displacements in vdW-DF3-opt2, for the relaxed crystal, in its magnetic order and averaged over that order's domains."], "structure": {"cell": {"a": 4.632, "c": 14.407}, "sites": [["Fe", "6b", 0, 0, 0], ["B", "6a", 0, 0, 0.25], ["O", "18e", 0.2987, 0, 0.25]], "relaxed_in": "vdW-DF3-opt2", "starting_structure": "a measured one from the Crystallography Open Database"}, "values": {"lowest_optical_vibration_at_Γ_in_cm⁻¹": 203, "highest_vibration_at_Γ_without_the_longitudinal_shift_in_cm⁻¹": 1159}, "notes_on_the_results": {"notes": ["Optical vibrations at Γ in cm⁻¹, each with the element that has the largest share of its kinetic energy: 203 (×2, 73% Fe), 204 (47% O), 245 (×2, 53% Fe), 253 (×2, 86% O), 301 (100% Fe), 320 (×2, 71% O), 350 (79% O), 359 (×2, 98% O), 379 (88% O), 437 (81% O), 594 (×2, 91% O), 610 (×2, 89% O), 640 (77% B), 679 (60% B), 894 (100% O), 901 (100% O), 1146 (×2, 74% B), 1159 (×2, 75% B). In a polar crystal these are the transverse frequencies.", "Each element's frequency in cm⁻¹, if one of its atoms moved in every primitive cell, all in step, with the other atoms held, as a root mean square over sites and directions: Fe 227, B 895 and O 553. The root mean square of all the frequencies at Γ, with the three acoustic ones as zero, is 595 cm⁻¹."]}, "run_times": {"this_calculation": ["VASP, vdW-DF3-opt2 forces in one displaced cell for Γ phonons, 15 runs (10 atoms, 448 k-points, spin-polarised): 4.5 to 7.7 min each on 16 vCPUs, summing to 95 min."]}}